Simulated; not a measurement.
{"material": "amorphous Hf₂La₂O₇ on GaN", "family": "amorphous insulators on GaN and silicon carbide", "design": {"channel": "GaN", "host": "Hf", "guest": "La", "share": 0.5, "nitrogen": 0}, "what": "one cell of amorphous Hf₂La₂O₇", "formula": "Hf18La18O63", "method": "Quenched from the melt with the learned potential PET-MAD, which also gave the vibrations, and relaxed with its cell in r²SCAN (our DFT code). The gap with vibrations is from one snapshot, so its difference from the gap at rest is noisy. A gap is at Γ. It passes over one filled level for every 20 anions, and up to as many empty ones that are spread over fewer than ten atoms. The optical permittivity is from r²SCAN in VASP.", "check_against_measurements": {"summary": "Barriers for holes were compared with 18 photoemission values from three groups, mostly of simple oxides on GaN. A change of insulator within one group's values was 0.63 eV off, against 1.03 eV for predicting no change, but among the metal oxides alone it was hardly better than predicting no change. Barriers for electrons failed the same check (1.6 eV off, no better than no change), and oxynitrides, the interface's own dipole and the other properties are unchecked.", "properties": {"barrier for holes": {"bar": "missed, with an error in a change of 0.63 eV, where 0.5 was allowed and predicting no change gives 1.03", "least_change_taken_as_resolved": "0.65 eV"}}, "failed": {"barrier for electrons": "an error in a change of 1.63 eV, against a bar of 0.50 and 1.60 for predicting no change"}}, "known_limit": "Against 12 measured cases on GaN and SiC, ten of this method's conduction edges were within about 0.8 eV, as often high as low. MgO's was about 3 eV too low, and that of an oxide of Al and Ti 1.5 eV too high. So a change in the barrier for electrons between insulators was no better than predicting none.", "caveats": ["By our own rule, a cell is partly crystallised if its cations' strongest Bragg peak is over half a perfect crystal's. Glassy ones have 0.15 to 0.4 of it, and some lie between.", "The hybrid's gaps of these glasses can miss those of real films by about 2 eV either way. Silica's is 9.9 eV against a measured 8.9 (Afanas'ev and Stesmans, 2000), and MgO's barriers on GaN are 2.3 eV for holes and 0.1 for electrons, against a measured 1.2 and 2.8 (Supardan and colleagues, 2019)."], "quench_ps": 14.1, "partly_crystallised": false, "density_g_cm3": 7.307, "optical_permittivity_zz": 3.975, "gap_ev": {"r2scan": 4.189, "hse06": 5.258, "dielectric_dependent_pbe0": 6.018, "dielectric_dependent_pbe0_with_vibrations": 5.548}, "cations": {"Hf": {"anions_around": 5.889, "median_bond_angstrom": 2.082}, "La": {"anions_around": 7.222, "median_bond_angstrom": 2.51}}, "largest_force_left_ev_angstrom": 0.033, "structure_from_learned_potential": {"lattice_angstrom": [[11.493, 0.0, 0.0], [0.0, 11.493, 0.0], [0.0, 0.0, 11.493]], "sites_fractional": [["O", 0.358, 0.4041, 0.807], ["La", 0.4788, 0.6499, 0.1024], ["O", 0.9543, 0.388, 0.5464], ["O", 0.0285, 0.5537, 0.1198], ["La", 0.1732, 0.5021, 0.5703], ["La", 0.354, 0.2335, 0.4909], ["O", 0.562, 0.8207, 0.058], ["La", 0.747, 0.2219, 0.4088], ["O", 0.1137, 0.0644, 0.1671], ["O", 0.4599, 0.6419, 0.4915], ["Hf", 0.6083, 0.2997, 0.6717], ["O", 0.796, 0.6432, 0.7054], ["O", 0.6438, 0.0149, 0.9596], ["O", 0.7537, 0.4149, 0.6768], ["O", 0.1269, 0.3787, 0.3723], ["Hf", 0.9085, 0.688, 0.0795], ["Hf", 0.6444, 0.8388, 0.9011], ["Hf", 0.331, 0.7638, 0.4843], ["O", 0.2926, 0.0557, 0.6681], ["Hf", 0.5059, 0.2037, 0.2396], ["O", 0.796, 0.7906, 0.9777], ["O", 0.5825, 0.9254, 0.5412], ["La", 0.2302, 0.9855, 0.2974], ["Hf", 0.9944, 0.1748, 0.1569], ["O", 0.9022, 0.5988, 0.4044], ["O", 0.1594, 0.1059, 0.4626], ["O", 0.5773, 0.3553, 0.511], ["O", 0.7608, 0.4127, 0.3468], ["O", 0.8606, 0.0917, 0.0889], ["La", 0.7238, 0.2068, 0.0011], ["La", 0.7981, 0.9659, 0.5662], ["O", 0.8767, 0.3145, 0.8916], ["Hf", 0.9757, 0.423, 0.9914], ["O", 0.4433, 0.8902, 0.855], ["O", 0.681, 0.2438, 0.2123], ["O", 0.8357, 0.3746, 0.1045], ["O", 0.6344, 0.8139, 0.2963], ["O", 0.9806, 0.8838, 0.6233], ["O", 0.2464, 0.6202, 0.7421], ["La", 0.9519, 0.4498, 0.2804], ["La", 0.9735, 0.7381, 0.7765], ["Hf", 0.5617, 0.9567, 0.3717], ["Hf", 0.1936, 0.7463, 0.1182], ["O", 0.5868, 0.4673, 0.0355], ["O", 0.11, 0.4311, 0.8696], ["O", 0.339, 0.4392, 0.0309], ["La", 0.6129, 0.7274, 0.6213], ["O", 0.0726, 0.316, 0.0952], ["Hf", 0.5253, 0.495, 0.4191], ["La", 0.2299, 0.2216, 0.78], ["O", 0.0536, 0.7578, 0.0063], ["O", 0.2986, 0.8793, 0.1105], ["O", 0.9504, 0.2314, 0.3142], ["O", 0.004, 0.6198, 0.6167], ["O", 0.9138, 0.1485, 0.5271], ["O", 0.3916, 0.8051, 0.6454], ["O", 0.3562, 0.4324, 0.4389], ["La", 0.712, 0.5231, 0.8611], ["Hf", 0.6795, 0.4333, 0.1911], ["O", 0.1678, 0.8635, 0.7679], ["O", 0.6881, 0.8905, 0.7387], ["O", 0.709, 0.1645, 0.6569], ["Hf", 0.2578, 0.517, 0.8873], ["O", 0.5864, 0.6805, 0.8379], ["O", 0.1246, 0.8092, 0.2617], ["O", 0.2008, 0.6529, 0.4513], ["O", 0.1905, 0.8793, 0.4977], ["Hf", 0.1359, 0.9834, 0.6331], ["La", 0.4349, 0.0068, 0.0248], ["O", 0.7343, 0.02, 0.364], ["O", 0.6843, 0.5825, 0.4904], ["O", 0.1784, 0.2992, 0.5954], ["O", 0.5063, 0.3848, 0.2658], ["O", 0.372, 0.179, 0.9056], ["La", 0.4913, 0.0145, 0.6972], ["O", 0.2981, 0.6231, 0.1918], ["Hf", 0.3113, 0.7793, 0.7997], ["O", 0.5323, 0.0273, 0.2051], ["La", 0.0196, 0.7661, 0.4352], ["O", 0.5935, 0.5823, 0.2753], ["O", 0.333, 0.2107, 0.2744], ["O", 0.3033, 0.6804, 0.9551], ["O", 0.7885, 0.5839, 0.1771], ["O", 0.8949, 0.5743, 0.9314], ["La", 0.9054, 0.2542, 0.7047], ["Hf", 0.0544, 0.242, 0.4653], ["La", 0.2761, 0.4186, 0.2384], ["Hf", 0.8463, 0.5375, 0.569], ["O", 0.8669, 0.7835, 0.2277], ["Hf", 0.7441, 0.6818, 0.3346], ["O", 0.6025, 0.3299, 0.8479], ["O", 0.3984, 0.8793, 0.3744], ["O", 0.5274, 0.1372, 0.4072], ["O", 0.0615, 0.1152, 0.7271], ["O", 0.5145, 0.2175, 0.0636], ["Hf", 0.4538, 0.3324, 0.9474], ["O", 0.4566, 0.2164, 0.6683], ["La", 0.7403, 0.9329, 0.1569], ["O", 0.7952, 0.7876, 0.4774]]}, "structure_after_r2scan": {"lattice_angstrom": [[11.375, -0.157, 0.056], [-0.157, 11.506, 0.061], [0.056, 0.061, 11.672]], "sites_fractional": [["O", 0.3642, 0.4062, 0.8108], ["La", 0.4792, 0.6433, 0.097], ["O", 0.9587, 0.3886, 0.5541], ["O", 0.0315, 0.5584, 0.1151], ["La", 0.1737, 0.5016, 0.5703], ["La", 0.3596, 0.2386, 0.4894], ["O", 0.5616, 0.8185, 0.0537], ["La", 0.7412, 0.2225, 0.4109], ["O", 0.1045, 0.0693, 0.1835], ["O", 0.4612, 0.6422, 0.491], ["Hf", 0.6029, 0.2989, 0.6748], ["O", 0.7942, 0.6403, 0.7015], ["O", 0.6481, 0.0146, 0.957], ["O", 0.7521, 0.4123, 0.6742], ["O", 0.1257, 0.3807, 0.3731], ["Hf", 0.9087, 0.6908, 0.0749], ["Hf", 0.6436, 0.8378, 0.8972], ["Hf", 0.334, 0.765, 0.4857], ["O", 0.293, 0.0498, 0.6713], ["Hf", 0.5041, 0.1999, 0.2387], ["O", 0.7963, 0.7887, 0.9717], ["O", 0.5831, 0.9181, 0.5352], ["La", 0.2301, 0.9859, 0.2998], ["Hf", 0.9905, 0.1809, 0.1653], ["O", 0.9043, 0.5979, 0.404], ["O", 0.1515, 0.1032, 0.469], ["O", 0.5661, 0.356, 0.5167], ["O", 0.7577, 0.4138, 0.3496], ["O", 0.8607, 0.0966, 0.0888], ["La", 0.7233, 0.2107, 0.0051], ["La", 0.7985, 0.9649, 0.5616], ["O", 0.8708, 0.3252, 0.8908], ["Hf", 0.9782, 0.4253, 0.9941], ["O", 0.4442, 0.8914, 0.8516], ["O", 0.68, 0.2452, 0.2134], ["O", 0.841, 0.3723, 0.1091], ["O", 0.6365, 0.8132, 0.2943], ["O", 0.9789, 0.8845, 0.6206], ["O", 0.247, 0.617, 0.7434], ["La", 0.9547, 0.4538, 0.2785], ["La", 0.9747, 0.74, 0.7734], ["Hf", 0.5647, 0.9537, 0.3676], ["Hf", 0.1933, 0.7475, 0.1202], ["O", 0.5942, 0.4614, 0.0369], ["O", 0.1138, 0.4241, 0.8743], ["O", 0.3451, 0.4448, 0.0313], ["La", 0.6116, 0.7224, 0.6224], ["O", 0.0749, 0.3227, 0.1042], ["Hf", 0.5268, 0.4968, 0.4188], ["La", 0.2372, 0.2194, 0.7754], ["O", 0.0552, 0.7662, 0.0095], ["O", 0.2951, 0.8863, 0.1126], ["O", 0.9465, 0.236, 0.3201], ["O", 0.0045, 0.6215, 0.6152], ["O", 0.9068, 0.1529, 0.5306], ["O", 0.3938, 0.8023, 0.646], ["O", 0.3548, 0.4349, 0.4352], ["La", 0.7154, 0.5198, 0.8592], ["Hf", 0.6808, 0.4325, 0.1934], ["O", 0.1634, 0.8578, 0.7631], ["O", 0.6875, 0.8898, 0.7352], ["O", 0.6967, 0.1622, 0.655], ["Hf", 0.2615, 0.5161, 0.8877], ["O", 0.5859, 0.6773, 0.8395], ["O", 0.1247, 0.8061, 0.2629], ["O", 0.2034, 0.6537, 0.4519], ["O", 0.195, 0.8802, 0.4989], ["Hf", 0.1349, 0.9871, 0.628], ["La", 0.4372, 0.0057, 0.0218], ["O", 0.7366, 0.0219, 0.3623], ["O", 0.6848, 0.5822, 0.4897], ["O", 0.1832, 0.2997, 0.5917], ["O", 0.507, 0.3811, 0.2693], ["O", 0.3621, 0.1823, 0.9172], ["La", 0.4959, 0.011, 0.69], ["O", 0.2987, 0.6228, 0.189], ["Hf", 0.3085, 0.7788, 0.7973], ["O", 0.5317, 0.0253, 0.2042], ["La", 0.0227, 0.7648, 0.4399], ["O", 0.5945, 0.5818, 0.2732], ["O", 0.3307, 0.2072, 0.2783], ["O", 0.3021, 0.6823, 0.9532], ["O", 0.794, 0.5815, 0.179], ["O", 0.8993, 0.575, 0.9306], ["La", 0.9014, 0.2526, 0.7084], ["Hf", 0.0526, 0.2434, 0.4683], ["La", 0.2764, 0.4163, 0.2377], ["Hf", 0.8468, 0.5363, 0.5682], ["O", 0.8646, 0.7857, 0.2193], ["Hf", 0.7472, 0.684, 0.3308], ["O", 0.6008, 0.3268, 0.8482], ["O", 0.3983, 0.877, 0.3707], ["O", 0.5273, 0.1337, 0.4052], ["O", 0.0594, 0.1172, 0.7222], ["O", 0.5136, 0.216, 0.0657], ["Hf", 0.4534, 0.3321, 0.9512], ["O", 0.4481, 0.2153, 0.6737], ["La", 0.7405, 0.9316, 0.1504], ["O", 0.8003, 0.7887, 0.4705]]}, "run_times": ["r²SCAN and HSE06 on the channel's crystal in our DFT code (4 atoms): 11 s on 16 vCPUs (Intel Xeon).", "melt, quench and vibrations of the glass with PET-MAD, 6 runs (99 atoms): 818 to 2,254 s each on 4 vCPUs (AMD EPYC, Intel Xeon).", "r²SCAN relaxation of the glass in our DFT code, 6 runs (99 atoms): 129 to 934 s each on 16 vCPUs (AMD EPYC, Intel Xeon).", "levels of the glass in our DFT code, once with HSE06 and twice with dielectric-dependent PBE0, 6 runs (99 atoms): 466 to 1,230 s each on 16 vCPUs (AMD EPYC, Intel Xeon).", "melt and quench of the insulator on the channel with PET-MAD, 10 runs (276 atoms): 660 to 1,220 s each on 16 vCPUs (AMD EPYC, Intel Xeon).", "r²SCAN relaxation of the stack in our DFT code, 10 runs (366 atoms): 418 to 2,090 s each on 16 vCPUs (AMD EPYC, Intel Xeon)."]}